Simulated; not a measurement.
{"formula": "AgHg2AlTe4", "space_group": "I-42m", "property": "point defect", "of": {"defect": "interstitial H"}, "method": {"name": "r²SCAN+rVV10 supercell at one k-point, searched from several starting structures in PBEsol, corrected for its size, and set against HSE06's band edges", "program": "VASP 6.6.1, with our DFT code for the band edges and the permittivity, and pydefect 0.10.1 for the correction", "known_error": "Hydrogen's levels were 0.07 eV from measured ones on average in eight semiconductors; formation energies were 0.5 eV off for Schottky and Frenkel pairs, nearly all in halides, and a like calculation of neutral oxygen vacancies was 0.8 eV off."}, "notes": ["Charges from +1 to −1 were calculated, in a supercell of 48 atoms whose images lie 11.9 Å apart. There, at one mean-value k-point, away from Γ, VASP relaxed ten defect structures with PBEsol, and then, with r²SCAN+rVV10, the best at each charge that the defect held. A relaxation stops, often at its first step in the second functional, once it is predicted to gain under 4 meV more in the first or 8 meV in the second, and that gain is counted. One that runs out of steps may have up to 50 meV left. The size correction (after Kumagai and Oba) uses a static permittivity of 14.5 to 18.3 by axis.", "H₂ is taken as no richer than at 1000 K and 1 bar, and all else is at 0 K.", "Only its likeliest places were calculated, so a lower one may have been missed. Only the nearest neighbours are listed, so longer bonds may be left out.", "The remaining notes are on the crystal's structure and ground state.", "The ground state's two gaps alone don't show whether spin–orbit coupling has inverted the bands.", "r²SCAN+rVV10 puts Cu's and Ag's filled d levels too high, so such a compound's gap is typically 0.6 to 1.1 eV too narrow, and can close.", "With spin–orbit coupling a gap in r²SCAN+rVV10 is usually too narrow, unless the bands are inverted, so it needn't be nearer the real one than the gap without."], "values": {"host_band_gap_eV": 0.97, "stable_charges": [1, -1], "transition_levels": [{"charges": "+1/-1", "above_valence_band_eV": 0.79, "below_conduction_band_eV": 0.18}], "formation_energy_with_fermi_level_at_valence_band_top_eV": {"+1": 0.98, "-1": 2.56}, "formation_energy_with_fermi_level_in_mid_gap_eV": 1.46, "growth_for_these_energies": {"favours_the_defect": "most", "chemical_potentials_from_elements_at_0_K_eV": {"H": -0.71}, "in_equilibrium_with": ["H₂ gas at 1000 K and 1 bar"]}}, "structure": {"cell": {"a": 6.433, "c": 12.531}, "sites": [["Ag", "2a", 0, 0, 0], ["Hg", "4d", 0, 0.5, 0.25], ["Al", "2b", 0, 0, 0.5], ["Te", "8i", 0.2401, 0.2401, 0.3834]], "relaxed_in": "r²SCAN+rVV10", "starting_structure": "a calculated one from the Alexandria database"}, "ground_state": {"method": "r²SCAN+rVV10", "program": "our DFT code", "energy_above_hull_meV_per_atom": 2, "magnetic_order": "none"}, "notes_on_the_results": {"notes": ["Aligned by the mean electrostatic potential, HSE06's valence-band top lies 0.25 eV below r²SCAN+rVV10's, and its conduction-band bottom 0.19 eV above r²SCAN+rVV10's, whose gap is 0.53 eV with the supercell's settings. These values leave out spin–orbit coupling, which narrows the ground state's gap by 0.21 eV. Unless it is said below, a deep level stays put while those edges move, so its depth changes by that edge's shift.", "The level (+1/−1) takes more than one electron at once (negative U), and there the charge 0 lies 0.18 eV higher by a hydrogen-like estimate.", "At a charge of +1, it has 1 Te at 1.73 Å and 1 Ag at 1.97 Å. At a charge of −1, it has 1 Al at 1.56 Å, and one Al atom has moved 1.1 Å towards it."]}, "run_times": {"this_property": ["Our DFT code, r²SCAN single point, 2 runs (8 atoms): 5 s (32 k-points) and 15 s (147 k-points) on 4 vCPUs (AMD EPYC).", "Our DFT code, r²SCAN single point with band energies, 3 runs (8 atoms): from 11 s (75 k-points, bands at 4 k-points) to 24 s (5×5×5 k-mesh, bands at 61 k-points) on 4 vCPUs (AMD EPYC), summing to 50 s.", "Our DFT code, HSE06 single point with band energies (8 atoms, 75 k-points, bands at 2 k-points): 68 s on 16 vCPUs (AMD EPYC).", "Our DFT code, HSE06 single point (8 atoms, 75 k-points): 53 s on 16 vCPUs (AMD EPYC).", "Our DFT code, r²SCAN DFPT Γ-point phonons, permittivity and Born charges with their ground state (8 atoms, 147 k-points, further k-points of its own for the field's response): 84 s on 16 vCPUs (AMD EPYC).", "pydefect, finite-size charge corrections, 11 runs: 2 to 3 s each on 4 vCPUs (AMD EPYC), summing to 25 s.", "Its runs, timed or not, include those on the perfect crystal, and any on an element, but not those behind its hull of competing phases."]}}